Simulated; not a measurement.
{"series": "Ions by the loss of X from GeH2X2, in the gas", "what_changes": "the ligand X", "about": "These values are gathered from the members' own records, and the series may have further members that aren't given here. A pair of members is compared in the methods that have both. The methods disagree on it if two put it in opposite orders, each by more than any stated margin, and it's otherwise too close to tell if one is within that margin. Signs are counted likewise. A percentage is null where the mean size is within the margin. Agreement between methods doesn't show that they're right.", "quantities": [{"quantity": "the threshold at 0 K of dissociative attachment, with the electron on what is lost, in eV", "methods_and_checks": ["A threshold is the least energy that an electron has to bring for the parts at rest, with no barrier or resonance calculated, and a negative one means that the step gives out energy. Single points in PySCF, in a triple-zeta basis with diffuse functions (quadruple zeta for CCSD(T)), on ωB97X-D3(BJ) structures, with a shared spin–orbit shift and, unless the value is vertical, zero-point energy. A member may never have been made. Each ion has the lowest form that any start reached. Other isomers weren't searched for, and may lie lower. Thresholds of attachment aren't checked against measurements."], "members": [{"member": "e⁻ + GeH2Me2 → GeH2Me + CH3⁻ (X = Me)", "ωB97M-V": 3.3, "PBE0-D3(BJ)": 3.35, "r²SCAN-D4": 3.23, "B2GP-PLYP-D3(BJ)": 3.38, "CCSD(T)": 3.33}, {"member": "e⁻ + GeH2Et2 → GeH2Et + C2H5⁻ (X = Et)", "ωB97M-V": 3.41, "PBE0-D3(BJ)": 3.46, "r²SCAN-D4": 3.34, "B2GP-PLYP-D3(BJ)": 3.51, "CCSD(T)": 3.47}, {"member": "e⁻ + GeH2F2 → GeH2F + F⁻ (X = F)", "ωB97M-V": 2.15, "PBE0-D3(BJ)": 2.14, "r²SCAN-D4": 2.16, "B2GP-PLYP-D3(BJ)": 2.18, "CCSD(T)": 2.26}, {"member": "e⁻ + GeH2Cl2 → GeH2Cl + Cl⁻ (X = Cl)", "ωB97M-V": 0.48, "PBE0-D3(BJ)": 0.52, "r²SCAN-D4": 0.45, "B2GP-PLYP-D3(BJ)": 0.55, "CCSD(T)": 0.56}, {"member": "e⁻ + GeH2Br2 → GeH2Br + Br⁻ (X = Br)", "ωB97M-V": 0.11, "PBE0-D3(BJ)": 0.16, "r²SCAN-D4": 0.08, "B2GP-PLYP-D3(BJ)": 0.2, "CCSD(T)": 0.16}, {"member": "e⁻ + GeH2I2 → GeH2I + I⁻ (X = I)", "ωB97M-V": -0.31, "PBE0-D3(BJ)": -0.25, "r²SCAN-D4": -0.36, "B2GP-PLYP-D3(BJ)": -0.18, "CCSD(T)": -0.27}, {"member": "e⁻ + GeH2(NH2)2 → GeH2(NH2) + NH2⁻ (X = NH2, amido)", "ωB97M-V": 2.9, "PBE0-D3(BJ)": 2.91, "r²SCAN-D4": 2.79, "B2GP-PLYP-D3(BJ)": 2.94, "CCSD(T)": 2.92}, {"member": "e⁻ + GeH2(NMe2)2 → GeH2(NMe2) + NMe2⁻ (X = NMe2, dimethylamido)", "ωB97M-V": 2.5, "PBE0-D3(BJ)": 2.42, "r²SCAN-D4": 2.24, "B2GP-PLYP-D3(BJ)": 2.57, "CCSD(T)": 2.59}, {"member": "e⁻ + GeH2(OH)2 → GeH2(OH) + OH⁻ (X = OH, hydroxo)", "ωB97M-V": 2.7, "PBE0-D3(BJ)": 2.71, "r²SCAN-D4": 2.66, "B2GP-PLYP-D3(BJ)": 2.73, "CCSD(T)": 2.75}, {"member": "e⁻ + GeH2(OMe)2 → GeH2(OMe) + OCH3⁻ (X = OMe, methoxo)", "ωB97M-V": 2.35, "PBE0-D3(BJ)": 2.28, "r²SCAN-D4": 2.21, "B2GP-PLYP-D3(BJ)": 2.43, "CCSD(T)": 2.47}], "agreement": {"margin": 0.05, "all methods": {"on_each_member's_sign": {"agree": 10, "disagree": 0}, "on_each_pair's_order": {"agree": 43, "disagree": 0, "too_close_to_tell": 2}}, "PBE0-D3(BJ) against ωB97M-V": {"on_each_member's_sign": {"agree": 10, "disagree": 0}, "on_each_pair's_order": {"agree": 45, "disagree": 0}, "mean_difference": 0.011, "mean_absolute_difference_as_percent_of_the_mean_size": 2.1, "mean_absolute_difference_in_changes_between_members_as_percent_of_their_mean_size": 3.7}, "r²SCAN-D4 against ωB97M-V": {"on_each_member's_sign": {"agree": 10, "disagree": 0}, "on_each_pair's_order": {"agree": 43, "disagree": 0, "too_close_to_tell": 2}, "mean_difference": -0.079, "mean_absolute_difference_as_percent_of_the_mean_size": 4.0, "mean_absolute_difference_in_changes_between_members_as_percent_of_their_mean_size": 5.3}, "B2GP-PLYP-D3(BJ) against ωB97M-V": {"on_each_member's_sign": {"agree": 10, "disagree": 0}, "on_each_pair's_order": {"agree": 45, "disagree": 0}, "mean_difference": 0.072, "mean_absolute_difference_as_percent_of_the_mean_size": 3.6, "mean_absolute_difference_in_changes_between_members_as_percent_of_their_mean_size": 2.4}, "CCSD(T) against ωB97M-V": {"on_each_member's_sign": {"agree": 10, "disagree": 0}, "on_each_pair's_order": {"agree": 45, "disagree": 0}, "mean_difference": 0.065, "mean_absolute_difference_as_percent_of_the_mean_size": 3.2, "mean_absolute_difference_in_changes_between_members_as_percent_of_their_mean_size": 2.6}}}, {"quantity": "the threshold at 0 K of dissociative ionisation, in eV", "methods_and_checks": ["A threshold is the least energy that an electron has to bring for the parts at rest, with no barrier or resonance calculated, and a negative one means that the step gives out energy. Single points in PySCF, in a triple-zeta basis with diffuse functions (quadruple zeta for CCSD(T)), on ωB97X-D3(BJ) structures, with a shared spin–orbit shift and, unless the value is vertical, zero-point energy. A member may never have been made. Each ion has the lowest form that any start reached. Other isomers weren't searched for, and may lie lower. The check that follows covers only the members that are marked as within it. On 16 measured thresholds of dissociative ionisation (of halomethanes, three hydrides and three carbonyls), ωB97M-V is off by a mean of 0.25 eV (2.1%), which passes the limit of 3% that was set beforehand, as do its trends."], "members": [{"member": "e⁻ + GeH2Me2 → GeH2Me⁺ + CH3 + 2 e⁻ (X = Me)", "ωB97M-V": 10.59, "PBE0-D3(BJ)": 10.59, "r²SCAN-D4": 10.54, "B2GP-PLYP-D3(BJ)": 10.58, "CCSD(T)": 10.7}, {"member": "e⁻ + GeH2Et2 → GeH2Et⁺ + C2H5 + 2 e⁻ (X = Et)", "ωB97M-V": 10.29, "PBE0-D3(BJ)": 10.26, "r²SCAN-D4": 10.21, "B2GP-PLYP-D3(BJ)": 10.29, "CCSD(T)": 10.45}, {"member": "e⁻ + GeH2F2 → GeH2F⁺ + F + 2 e⁻ (X = F)", "ωB97M-V": 13.69, "PBE0-D3(BJ)": 13.65, "r²SCAN-D4": 13.83, "B2GP-PLYP-D3(BJ)": 13.74, "CCSD(T)": 13.83}, {"member": "e⁻ + GeH2Cl2 → GeH2Cl⁺ + Cl + 2 e⁻ (X = Cl)", "ωB97M-V": 12.01, "PBE0-D3(BJ)": 12.05, "r²SCAN-D4": 12.13, "B2GP-PLYP-D3(BJ)": 11.99, "CCSD(T)": 12.05}, {"member": "e⁻ + GeH2Br2 → GeH2Br⁺ + Br + 2 e⁻ (X = Br)", "ωB97M-V": 11.18, "PBE0-D3(BJ)": 11.31, "r²SCAN-D4": 11.39, "B2GP-PLYP-D3(BJ)": 11.25, "CCSD(T)": 11.28}, {"member": "e⁻ + GeH2I2 → GeH2I⁺ + I + 2 e⁻ (X = I)", "ωB97M-V": 10.3, "PBE0-D3(BJ)": 10.44, "r²SCAN-D4": 10.45, "B2GP-PLYP-D3(BJ)": 10.36, "CCSD(T)": 10.33}, {"member": "e⁻ + GeH2(NH2)2 → GeH2(NH2)⁺ + NH2 + 2 e⁻ (X = NH2, amido)", "ωB97M-V": 10.38, "PBE0-D3(BJ)": 10.34, "r²SCAN-D4": 10.29, "B2GP-PLYP-D3(BJ)": 10.36, "CCSD(T)": 10.45}, {"member": "e⁻ + GeH2(NMe2)2 → GeH2(NMe2)⁺ + NMe2 + 2 e⁻ (X = NMe2, dimethylamido)", "ωB97M-V": 9.42, "PBE0-D3(BJ)": 9.32, "r²SCAN-D4": 9.21, "B2GP-PLYP-D3(BJ)": 9.39, "CCSD(T)": 9.48}, {"member": "e⁻ + GeH2(OH)2 → GeH2(OH)⁺ + OH + 2 e⁻ (X = OH, hydroxo)", "ωB97M-V": 11.89, "PBE0-D3(BJ)": 11.85, "r²SCAN-D4": 11.91, "B2GP-PLYP-D3(BJ)": 11.92, "CCSD(T)": 12.02}, {"member": "e⁻ + GeH2(OMe)2 → GeH2(OMe)⁺ + OCH3 + 2 e⁻ (X = OMe, methoxo)", "ωB97M-V": 11.07, "PBE0-D3(BJ)": 10.97, "r²SCAN-D4": 10.99, "B2GP-PLYP-D3(BJ)": 11.13, "CCSD(T)": 11.25}], "agreement": {"margin": 0.05, "all methods": {"on_each_member's_sign": {"agree": 10, "disagree": 0}, "on_each_pair's_order": {"agree": 40, "disagree": 2, "too_close_to_tell": 3}}, "PBE0-D3(BJ) against ωB97M-V": {"on_each_member's_sign": {"agree": 10, "disagree": 0}, "on_each_pair's_order": {"agree": 43, "disagree": 1, "too_close_to_tell": 1}, "mean_difference": -0.004, "mean_absolute_difference_as_percent_of_the_mean_size": 0.6, "mean_absolute_difference_in_changes_between_members_as_percent_of_their_mean_size": 7.0}, "r²SCAN-D4 against ωB97M-V": {"on_each_member's_sign": {"agree": 10, "disagree": 0}, "on_each_pair's_order": {"agree": 43, "disagree": 1, "too_close_to_tell": 1}, "mean_difference": 0.013, "mean_absolute_difference_as_percent_of_the_mean_size": 1.0, "mean_absolute_difference_in_changes_between_members_as_percent_of_their_mean_size": 11.8}, "B2GP-PLYP-D3(BJ) against ωB97M-V": {"on_each_member's_sign": {"agree": 10, "disagree": 0}, "on_each_pair's_order": {"agree": 43, "disagree": 0, "too_close_to_tell": 2}, "mean_difference": 0.019, "mean_absolute_difference_as_percent_of_the_mean_size": 0.3, "mean_absolute_difference_in_changes_between_members_as_percent_of_their_mean_size": 3.4}, "CCSD(T) against ωB97M-V": {"on_each_member's_sign": {"agree": 10, "disagree": 0}, "on_each_pair's_order": {"agree": 41, "disagree": 0, "too_close_to_tell": 4}, "mean_difference": 0.102, "mean_absolute_difference_as_percent_of_the_mean_size": 0.9, "mean_absolute_difference_in_changes_between_members_as_percent_of_their_mean_size": 4.5}}}, {"quantity": "the threshold at 0 K of dissociative attachment, with the electron on what remains, in eV", "methods_and_checks": ["A threshold is the least energy that an electron has to bring for the parts at rest, with no barrier or resonance calculated, and a negative one means that the step gives out energy. Single points in PySCF, in a triple-zeta basis with diffuse functions (quadruple zeta for CCSD(T)), on ωB97X-D3(BJ) structures, with a shared spin–orbit shift and, unless the value is vertical, zero-point energy. A member may never have been made. Each ion has the lowest form that any start reached. Other isomers weren't searched for, and may lie lower. Thresholds of attachment aren't checked against measurements."], "members": [{"member": "e⁻ + GeH2Me2 → GeH2Me⁻ + CH3 (X = Me)", "ωB97M-V": 1.95, "PBE0-D3(BJ)": 1.95, "r²SCAN-D4": 1.76, "B2GP-PLYP-D3(BJ)": 2.01, "CCSD(T)": 1.98}, {"member": "e⁻ + GeH2Et2 → GeH2Et⁻ + C2H5 (X = Et)", "ωB97M-V": 1.69, "PBE0-D3(BJ)": 1.68, "r²SCAN-D4": 1.49, "B2GP-PLYP-D3(BJ)": 1.78, "CCSD(T)": 1.77}, {"member": "e⁻ + GeH2F2 → GeH2F⁻ + F (X = F)", "ωB97M-V": 3.43, "PBE0-D3(BJ)": 3.39, "r²SCAN-D4": 3.49, "B2GP-PLYP-D3(BJ)": 3.58, "CCSD(T)": 3.58}, {"member": "e⁻ + GeH2Cl2 → GeH2Cl⁻ + Cl (X = Cl)", "ωB97M-V": 1.73, "PBE0-D3(BJ)": 1.8, "r²SCAN-D4": 1.79, "B2GP-PLYP-D3(BJ)": 1.81, "CCSD(T)": 1.77}, {"member": "e⁻ + GeH2Br2 → GeH2Br⁻ + Br (X = Br)", "ωB97M-V": 0.91, "PBE0-D3(BJ)": 1.09, "r²SCAN-D4": 1.08, "B2GP-PLYP-D3(BJ)": 1.1, "CCSD(T)": 1.0}, {"member": "e⁻ + GeH2I2 → GeH2I⁻ + I (X = I)", "ωB97M-V": 0.06, "PBE0-D3(BJ)": 0.27, "r²SCAN-D4": 0.21, "B2GP-PLYP-D3(BJ)": 0.29, "CCSD(T)": 0.14}, {"member": "e⁻ + GeH2(NH2)2 → GeH2(NH2)⁻ + NH2 (X = NH2, amido)", "ωB97M-V": 2.16, "PBE0-D3(BJ)": 2.15, "r²SCAN-D4": 2.03, "B2GP-PLYP-D3(BJ)": 2.27, "CCSD(T)": 2.24}, {"member": "e⁻ + GeH2(NMe2)2 → GeH2(NMe2)⁻ + NMe2 (X = NMe2, dimethylamido)", "ωB97M-V": 1.41, "PBE0-D3(BJ)": 1.39, "r²SCAN-D4": 1.21, "B2GP-PLYP-D3(BJ)": 1.59, "CCSD(T)": 1.56}, {"member": "e⁻ + GeH2(OH)2 → GeH2(OH)⁻ + OH (X = OH, hydroxo)", "ωB97M-V": 2.69, "PBE0-D3(BJ)": 2.67, "r²SCAN-D4": 2.66, "B2GP-PLYP-D3(BJ)": 2.85, "CCSD(T)": 2.83}, {"member": "e⁻ + GeH2(OMe)2 → GeH2(OMe)⁻ + OCH3 (X = OMe, methoxo)", "ωB97M-V": 1.96, "PBE0-D3(BJ)": 1.89, "r²SCAN-D4": 1.84, "B2GP-PLYP-D3(BJ)": 2.19, "CCSD(T)": 2.18}], "agreement": {"margin": 0.05, "all methods": {"on_each_member's_sign": {"agree": 10, "disagree": 0}, "on_each_pair's_order": {"agree": 41, "disagree": 1, "too_close_to_tell": 3}}, "PBE0-D3(BJ) against ωB97M-V": {"on_each_member's_sign": {"agree": 10, "disagree": 0}, "on_each_pair's_order": {"agree": 43, "disagree": 0, "too_close_to_tell": 2}, "mean_difference": 0.029, "mean_absolute_difference_as_percent_of_the_mean_size": 3.5, "mean_absolute_difference_in_changes_between_members_as_percent_of_their_mean_size": 9.6}, "r²SCAN-D4 against ωB97M-V": {"on_each_member's_sign": {"agree": 10, "disagree": 0}, "on_each_pair's_order": {"agree": 41, "disagree": 0, "too_close_to_tell": 4}, "mean_difference": -0.043, "mean_absolute_difference_as_percent_of_the_mean_size": 7.3, "mean_absolute_difference_in_changes_between_members_as_percent_of_their_mean_size": 16.2}, "B2GP-PLYP-D3(BJ) against ωB97M-V": {"on_each_member's_sign": {"agree": 10, "disagree": 0}, "on_each_pair's_order": {"agree": 43, "disagree": 0, "too_close_to_tell": 2}, "mean_difference": 0.148, "mean_absolute_difference_as_percent_of_the_mean_size": 8.2, "mean_absolute_difference_in_changes_between_members_as_percent_of_their_mean_size": 6.9}, "CCSD(T) against ωB97M-V": {"on_each_member's_sign": {"agree": 10, "disagree": 0}, "on_each_pair's_order": {"agree": 43, "disagree": 0, "too_close_to_tell": 2}, "mean_difference": 0.106, "mean_absolute_difference_as_percent_of_the_mean_size": 5.9, "mean_absolute_difference_in_changes_between_members_as_percent_of_their_mean_size": 6.3}}}]}